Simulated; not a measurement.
{"formula": "BaZn2(PO4)2", "space_group": "P2_1/c", "property": "point defect", "of": {"defect": "Al on Zn's site", "site": ["Zn", "4e", 0.085, 0.6814, 0.0586]}, "method": {"name": "r²SCAN supercell at one k-point, searched from several starting structures in PBEsol, relaxed in VASP, given its energies by single points in our DFT code, corrected for its size, and set against HSE06's band edges", "program": "VASP 6.6.1 for the supercells' structures, with our DFT code for their energies, our DFT code for the band edges and the permittivity, and pydefect 0.10.1 for the correction", "known_error": "Twenty donors' levels were 0.15 eV from measured ones on average, but the seven deeper than 0.1 eV were 0.4 off and the worst 1.4; formation energies were 0.5 eV off for Schottky and Frenkel pairs, nearly all in halides, and a like calculation of neutral oxygen vacancies was 0.8 eV off. All those tests but the oxygen vacancies' had VASP's energies for the supercells, and not our DFT code's. The cells weren't relaxed again in our DFT code, which would usually change the energies only slightly."}, "notes": ["The remaining notes are on the crystal's structure and ground state.", "The gap in r²SCAN is typically 20 to 30% too narrow, by our tests."], "caution": "Some of these results are doubtful; see the notes after them.", "structure": {"cell": {"a": 8.594, "b": 9.773, "c": 9.141, "beta": 91.41}, "sites": [["Ba", "4e", 0.2466, 0.0843, 0.1041], ["Zn", "4e", 0.085, 0.6814, 0.0586], ["Zn", "4e", 0.4271, 0.0745, 0.7102], ["P", "4e", 0.0578, 0.0888, 0.742], ["P", "4e", 0.4528, 0.7029, 0.0734], ["O", "4e", 0.0058, 0.0513, 0.3076], ["O", "4e", 0.045, 0.6328, 0.6294], ["O", "4e", 0.0521, 0.1921, 0.6159], ["O", "4e", 0.226, 0.0799, 0.8042], ["O", "4e", 0.297, 0.6528, 0.0096], ["O", "4e", 0.4216, 0.1933, 0.5443], ["O", "4e", 0.4446, 0.6462, 0.6237], ["O", "4e", 0.4947, 0.1111, 0.2962]], "relaxed_in": "r²SCAN", "starting_structure": "a measured one from the Crystallography Open Database"}, "values": {"host_band_gap_eV": 6.11, "stable_charges": null, "transition_levels": [{"charges": "+1/0", "above_valence_band_eV": null, "below_conduction_band_eV": null}, {"charges": "0/-1", "above_valence_band_eV": null, "below_conduction_band_eV": null}], "formation_energy_with_fermi_level_at_valence_band_top_eV": {"+1": -3.52, "0": null, "-1": 7.34}, "formation_energy_with_fermi_level_in_mid_gap_eV": -0.46, "growth_for_these_energies": {"favours_the_defect": "most", "chemical_potentials_from_elements_at_0_K_eV": {"Al": -3.31, "Zn": -0.2}, "in_equilibrium_with": ["solid ZnP₂ from the Materials Project", "solid AlPO₄ from the Materials Project", "solid ZnAl₂O₄ from the Materials Project", "solid Ba₃Al₂(PO₄)₄ from OQMD"]}, "unpaired_electrons": {"+1": 0, "0": 1, "-1": 0}}, "ground_state": {"method": "r²SCAN", "program": "our DFT code", "energy_above_hull_meV_per_atom": 0, "magnetic_order": "none"}, "notes_on_the_results": {"notes": ["Charges from +1 to −1 were calculated, in a supercell of 104 atoms whose images lie 12.4 Å apart. There, at one mean-value k-point, away from Γ, VASP relaxed 13 defect structures with PBEsol, and then, with r²SCAN, the best at each charge that the defect held. A relaxation stops, often at its first step in the second functional, once it is predicted to gain under 4 meV more in the first or 8 meV in the second, and that gain is counted. One that runs out of steps may have up to 50 meV left. The size correction (after Kumagai and Oba) uses a static permittivity of 6.7 to 7.2 by axis. Of two sites it is on the one that is lowest at a charge of +1, by 0.03 eV in PBEsol. Its other charges were started only there, and on another site its levels may differ.", "Aligned by the mean electrostatic potential, HSE06's valence-band top lies 0.90 eV below r²SCAN's, and its conduction-band bottom 0.41 eV above r²SCAN's, whose gap is 4.81 eV with the supercell's settings. Unless it is said below, a deep level stays put while those edges move, so its depth changes by that edge's shift.", "The formation energies and levels are from single points in our DFT code with r²SCAN, at the same k-point, on the structures that VASP relaxed: the perfect cell's and the defect's at charges of +1 and −1, and also as the trapped electron distorts it. The elements' energies are our DFT code's too, as the chemical potentials are. The structures, the spins, the orbitals that decide which states count and the relaxation that follows a capture are VASP's. So are r²SCAN's own gap and band edges above.", "At a charge of +1, it has 4 O at 1.73 to 1.76 Å, where Zn had 4 O at 1.91 to 1.96 Å. At a charge of −1, it has 4 O at 1.82 to 1.95 Å, where Zn had 4 O at 1.91 to 1.96 Å, and lies 0.3 Å off the site, and one Zn atom has moved 1.7 Å towards the defect's site. At a charge of 0 the defect has the localised electron. It is shared by two Zn, which close from 4.07 to 2.92 Å and hold 30% and 22% of its orbital.", "The following capture's numbers are only for information, and aren't settled, since the energy of one of its two charges isn't. At a charge of 0 the defect can capture a hole from the valence-band top, which frees 5.34 eV. The atoms then move, by 9.9 amu^½ Å in mass-weighted distance, and give 2.58 eV to phonons, so the emission peaks at 2.77 eV. Of that relaxation, 0.41 eV is the correction for the cell's size, mostly for the ions' polarisation beyond it. The motion and its forces are only those within the cell. By the forces that set off that motion, the phonons' mean energy is 45 meV, and so the Huang–Rhys factor is 57. That makes the band 0.81 eV wide at half its height in the cold, and 0.96 eV at 300 K. The two states' parabolas cross 0.74 eV up, which is the classical barrier to capture without light. Any error in HSE06's gap passes into these energies.", "At a charge of 0 the electron is loosely trapped. In our tests such ones came out up to 1.1 eV deeper than in HSE06, so that charge's energy and levels aren't settled.", "These numbers aren't settled, and are only for information. The charges that came out stable are +1, 0 and −1. With the Fermi level at the valence-band top, the formation energy came out at 1.82 eV at a charge of 0. A localised carrier's energy is from an orbital of the distorted cell without it, and moves with its band edge from r²SCAN to HSE06. Counted from the valence-band top, the runs put the level (+1/0) at 5.34 eV and the level (0/−1) at 5.52 eV.", "O₂ is taken as no richer than at 1000 K and 1 bar, and all else is at 0 K. With the Fermi level less than 3.52 eV above the valence-band top its energy is below zero, so it would form until it had pushed the Fermi level back.", "Only the nearest neighbours are listed, so longer bonds may be left out. HSE06 often makes so wide a gap too narrow, by a few tenths of an eV or, in the widest, by over 2 eV, so levels may lie further from one edge or both than is given, and one just inside the true gap may be missed. The edges' error also passes into the formation energies of charged states, and of those with a shallow or localised carrier."]}, "run_times": {"this_property": ["Our DFT code, r²SCAN single point (52 atoms, 16 k-points): 14 s on 16 vCPUs (AMD EPYC).", "Our DFT code, r²SCAN single point, 4 runs (104 atoms, 1 k-point): from 35 s (charged cell) to 1.8 min on 4 vCPUs (Intel Xeon), summing to 5.0 min.", "Our DFT code, HSE06 single point (52 atoms, 8 k-points): 2.9 min on 32 vCPUs (AMD EPYC).", "Our DFT code, r²SCAN single point with band energies (52 atoms, 36 k-points, bands at 4 k-points): 22 s on 16 vCPUs (AMD EPYC).", "Our DFT code, r²SCAN single point with band energies (52 atoms, 36 k-points, bands at 12 k-points): 2.1 min on 4 vCPUs (Intel Xeon).", "Our DFT code, r²SCAN DFPT Γ-point phonons, permittivity and Born charges with their ground state (52 atoms, 16 k-points, further k-points of its own for the field's response): 4.6 min on 16 vCPUs (AMD EPYC).", "pydefect, finite-size charge corrections, 20 runs: 2 to 4 s each on 4 vCPUs (AMD EPYC), summing to 50 s.", "Its runs, timed or not, include those on the perfect crystal, and any on an element, but not those behind its hull of competing phases."]}}